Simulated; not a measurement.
{"formula": "SrCaAt4", "space_group": "P2/m", "property": "effective masses", "method": {"name": "r²SCAN+rVV10 without spin–orbit coupling or phonons, as the bare bands' conductivity masses, averaged over each edge's carriers at 300 K", "program": "The DFT code and BoltzTraP2 26.3.1", "known_error": "Without spin–orbit coupling, masses in compounds of Tl, Pb, Bi, Po or At can be far off, and in our tests on two lead chalcogenides were about four times the measured ones or more."}, "notes": ["The layers lie in the bc plane.", "A carrier's mass is the harmonic mean over directions.", "The distance to the next band is the least at one k-point, among the states within 0.1 eV of the edge.", "Spin–orbit coupling on its heavy atoms can change the masses markedly.", "The remaining notes are on the crystal's structure and ground state.", "Nearly all the compounds of At from which the hull is built are copies of like elements' compounds, so a missing competing phase is likelier than usual.", "Spin–orbit coupling, left out unless a result names it, is strong in At. In our r²SCAN tests it raised four astatides' formation energies by 0.2 eV per At atom, lowered KAtF₄'s by as much, and narrowed the astatides' gaps by up to 0.9 eV.", "The gap in r²SCAN+rVV10 is typically 20 to 30% too narrow, by our tests.", "With spin–orbit coupling a gap in r²SCAN+rVV10 is usually too narrow, so it needn't be nearer the real one than the gap without."], "structure": {"cell": {"a": 7.222, "b": 4.662, "c": 8.115, "beta": 90.17}, "sites": [["Sr", "1a", 0, 0, 0], ["Ca", "1f", 0, 0.5, 0.5], ["At", "2m", 0.2585, 0, 0.3445], ["At", "2n", 0.2673, 0.5, 0.8217]], "relaxed_in": "r²SCAN+rVV10", "starting_structure": "a guess, made by putting other elements into another crystal's structure, with its cell estimated from like compounds, by learned potentials and a fit to DFT's volumes"}, "values": {"electron_mass_mₑ": 0.32, "electron_masses_by_direction_mₑ": {"along b": 0.25, "at 16° from c": 0.33, "at 16° from the normal to the bc plane": 0.42}, "electron_mass_within_layers_mₑ": 0.28, "electron_density_of_states_mass_mₑ": 0.29, "effective_density_of_conduction_states_at_300_K_per_cm3": 4e+18, "conduction_bottom_at": "Γ", "distance_to_the_next_conduction_band_eV": 0.21, "hole_mass_mₑ": 0.72, "hole_masses_by_direction_mₑ": {"along a": 0.36, "along c": 1.5, "along b": 1.5}, "hole_mass_within_layers_mₑ": 1.5, "hole_density_of_states_mass_mₑ": 0.86, "effective_density_of_valence_states_at_300_K_per_cm3": 2e+19, "valence_top_at": "Γ", "distance_to_the_next_valence_band_eV": 0.13}, "ground_state": {"method": "r²SCAN+rVV10", "program": "dft", "energy_above_hull_meV_per_atom": 4, "magnetic_order": "none"}, "run_times": {"this_property": ["r²SCAN+rVV10 single point with band energies (6 atoms, 48 k-points, bands at 60 k-points): 41 s on 4 vCPUs (Intel Xeon).", "r²SCAN+rVV10 single point with band energies, 5 runs (6 atoms, 48 k-points): from 22 s (bands at 139 k-points) to 36 s (bands at 294 k-points) on 16 vCPUs (Intel Xeon), summing to 2.5 min.", "BoltzTraP2, band interpolation and Boltzmann transport (6 atoms, 5 bands, 723 irreducible k-points): 24 s on 4 vCPUs (Intel Xeon).", "Together these used 45 vCPU-minutes."]}}